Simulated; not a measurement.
{"step": "Al(CH3)3* → Al(CH3)2* + CH3*", "face": "η₂-CuAl(001)", "about": "Part of a network of reactions for the thermal atomic layer deposition of CuAl on itself. The slab was cut from the crystal at rev-vdW-DF2's lattice (a = 12.064, b = 4.085, c = 6.914 Å), and is 11.3 Å thick, with its lowest 70% of atoms held and Al and Cu outermost. That cell is monoclinic, with β = 124.9°. In rev-vdW-DF2 it had the lowest surface energy of 43 endings of 6 low-index faces that aren't polar, each in its smallest cell, at chemical potentials midway between those of the film's equilibria with its two neighbouring solids. In rev-vdW-DF2's tests of this slab with Cl, CO and an adatom, a finer k-mesh than the energies' moved an energy of adsorption by up to 0.02 eV (1.6%), a wider cell (where the site was the same) by 0.01 eV (1.1%), and more held layers by 0.05 eV (3.6%), where the percentages are of those energies' mean size. The film is taken to be this form of the crystal, though it may grow in another, or be amorphous.", "method": "Plane-wave PAW DFT in our DFT code. rev-vdW-DF2 made the structures and vibrations, from starts that learned potentials proposed, and r²SCAN+rVV10, optB88-vdW and RPBE are single points on those structures. optB88-vdW is close kin to rev-vdW-DF2, so their agreement shows little, and RPBE has no dispersion, so it binds large fragments too weakly. A star marks what is adsorbed. Each fragment is alone in its cell on a clean face, where a film that grows is crowded and rough. Energies are electronic, with no zero-point energy unless they say so. The slab is Al60Cu55, with its lowest 80 atoms held, in a cell of 1.23 nm² by 30 Å, with a dipole correction. Its k-mesh is 2×2 shifted for structures and 3×3 shifted for energies, which are extrapolated from a Gaussian smearing of 0.2 eV. Each energy had a search for lower electronic states. rev-vdW-DF2's also tested for a magnet, and the other methods have spin only where it found one. Wavenumbers are with the slab held still, so by the reduced mass the stretch of a bond to one of its atoms is too low, by up to about half where that atom is much the lighter. Reactants and products are each at their lowest found, and apart, from runs that aren't among those timed here. For a metal complex that any cycle doses, a whole silane, H2, O2, O3 and N2O, that is only among the forms in which it lands from the gas. Free molecules and solids were relaxed in rev-vdW-DF2 too, in cells and meshes of their own, and each method has one cutoff for them and the slab. Atoms count as bonded within 1.22 times the sum of their covalent radii plus 0.1 Å, and hollows of different stacking aren't told apart.", "search": "The learned potential PET-MAD began 18 scans and 40 guesses with the bonds half made, and refined the lowest, which it also tried at 24 other places. Another learned potential climbed from 32 copies of the lowest tops. DFT tried 3 of the lowest paths, and a lower one may exist. Moves between sites and conformers are taken to be faster than the step. One calculator jumped between all these structures, which is the likely cause of any warning on its trajectory's energy.", "known_errors": ["Against 15 barriers of small molecules on Ru, Rh, Ir and NiAl, derived from measurements (three are those of functionals that match molecular beams, one of them RPBE), the mean absolute error was 0.41 eV (46% of the mean size) in rev-vdW-DF2, 0.50 (55%) in r²SCAN+rVV10, 0.35 (39%) in optB88-vdW and 0.16 (18%) in RPBE. On average rev-vdW-DF2 put the 7 from the gas 0.56 eV (77%) too low, the 5 splittings on the surface 0.29 eV (31%) too low and the 3 recombinations 0.28 eV (22%) too high. In rev-vdW-DF2, 29 differences between them of over 0.2 eV (0.87 on average) were 58% off, and 86% had the right sign. So rev-vdW-DF2 missed our pass mark (0.2 eV and 25%, with differences under 50% off and 85% right in sign). RPBE met it. Trends between faces are barely tested. No measured case had a halogen, a precursor or a large ligand, or was on Mo or a silicide.", "In all 26 whole reactions that were checked against tabulated enthalpies (of metal halides, carbonyls and RuO₄), all four methods put the way from the gaseous precursor to the film too far uphill, by a mean 1.6 to 1.9 eV a molecule (47% to 57% of the mean size). Their spread doesn't show this error, and how it's shared among the steps is unknown.", "A random 162 steps were searched again on PET-MAD alone, about three times as hard and from another seed. In rev-vdW-DF2 its top was over 0.1 eV lower (about 14% of a typical barrier) in 24, and that much higher in 11. Only 10 of the lower ones were converged saddles that lead to the products, and those were at most 0.5 eV lower.", "As a test of the program alone, VASP made r²SCAN+rVV10 single points on the same structures for 1099 steps of smaller fragments without spin. Its barriers differed from our DFT code's by a mean 0.004 eV (0.6% of their mean size), and by at most 0.03."], "outcome": "The top is a saddle that was converged on DFT's forces, with a negative curvature along its mode. DFT relaxations from its two sides gave the structures before and after it. Those could stop at 0.05 eV/Å, so either may be a shelf and no true minimum.", "top_above_the_reactants_eV": {"rev-vdW-DF2": 0.05, "r²SCAN+rVV10": 0.11, "optB88-vdW": 0.03, "RPBE": 0.04, "range": "0.08 eV, of values near zero (0.08 eV without RPBE)"}, "top_above_the_free_molecule_eV": {"rev-vdW-DF2": -1.2, "r²SCAN+rVV10": -1.4, "optB88-vdW": -1.23, "RPBE": -0.33, "range": "1.07 eV, 103% of their mean size (0.20 eV without RPBE)", "signs": "agree"}, "reaction_energy_eV": {"rev-vdW-DF2": -0.28, "r²SCAN+rVV10": -0.12, "optB88-vdW": -0.32, "RPBE": -0.28, "range": "0.20 eV, 80% of their mean size (0.20 eV without RPBE)", "signs": "agree"}, "rates": {"about": "By transition-state theory, at kT/h over the highest in free energy of the top and the two sides, with no tunnelling, diffusion or count of equivalent paths. Where two fragments meet, a constant is per site, and is to be multiplied by both coverages. The adsorbate's atoms vibrate harmonically on a rigid slab, with imaginary modes and those under 50 cm⁻¹ raised to that, which understates the entropy of what is loosely bound.", "°C": [200, 300, 400], "forward": {"rev-vdW-DF2_zero_point_change_to_the_top_eV": -0.01, "rev-vdW-DF2_prefactor_over_the_top_at_300_°C_per_s": "5.7e+12", "log10_rate_constant_per_s": {"rev-vdW-DF2": [12.3, 12.4, 12.4], "r²SCAN+rVV10": [11.6, 11.9, 12.0], "optB88-vdW": [12.5, 12.6, 12.6], "RPBE": [12.4, 12.5, 12.6], "range": [0.9, 0.7, 0.6], "range_without_RPBE": [0.9, 0.7, 0.6]}}, "backward": {"rev-vdW-DF2_zero_point_change_to_the_top_eV": 0.0, "rev-vdW-DF2_prefactor_over_the_top_at_300_°C_per_s": "1.2e+12", "log10_rate_constant_per_s": {"rev-vdW-DF2": [8.5, 9.2, 9.6], "r²SCAN+rVV10": [9.6, 10.0, 10.3], "optB88-vdW": [8.4, 9.0, 9.5], "RPBE": [8.7, 9.3, 9.7], "range": [1.2, 1.0, 0.8], "range_without_RPBE": [1.2, 1.0, 0.8]}}, "from_the_gas": {"about": "Of an ideal gas that is trapped at every collision, and then either leaves or takes this step, on 15 sites a nm².", "collisions_per_site_and_s_at_10_Pa": [9500.0, 8600.0, 8000.0], "log10_chance_per_collision": {"rev-vdW-DF2": [0.0, 0.0, 0.0], "r²SCAN+rVV10": [0.0, 0.0, 0.0], "optB88-vdW": [0.0, 0.0, 0.0], "RPBE": [-2.7, -3.1, -3.4], "range": [2.7, 3.1, 3.4], "range_without_RPBE": [0.0, 0.0, 0.0]}}}, "in_rev-vdW-DF2": {"apart": {"Al(CH3)3*": "Al to 2 Al and 1 Cu; C to 1 Al (×2)", "Al(CH3)2*": "Al to 3 Al and 2 Cu; C to 1 Al", "CH3*": "C to 1 Al"}, "along_the_path": {"before": {"eV_against_the_top_on_the_structures_mesh": -0.05, "parting_Al1–C10_Å": 2.18, "bonded": "Al to 2 Al and 1 Cu; C to 1 Al (×2)"}, "top": {"eV_against_the_top_on_the_structures_mesh": 0.0, "parting_Al1–C10_Å": 2.78, "bonded": "Al to 2 Al and 1 Cu; C to 1 Al (×2)"}, "after": {"eV_against_the_top_on_the_structures_mesh": 0.0, "parting_Al1–C10_Å": 3.15, "bonded": "Al to 1 Al and 1 Cu; C to 1 Al (×2)"}}, "at_the_top": {"bonds_to_the_slab_Å": {"Al1–Cu(s)": [2.31], "Al1–Al(s)": [2.69, 3.0], "C2–Al(s)": [2.24], "C10–Al(s)": [2.04]}, "own_bonds_Å": {"Al1–C2": 2.14, "Al1–C6": 1.96}, "bader_charge_e": -0.35, "bader_charges_e": {"Al1": 1.96, "C2": -0.91, "C6": -0.71, "C10": -0.74}, "work_function_eV": {"clean": 4.09, "with_it": 3.84}, "d_band_centre_of_the_bonded_atoms_when_clean_eV": -3.45, "largest_move_of_a_slab_atom_Å": 0.37, "wavenumbers_cm-1": "43i 70 87 100 125 130 160 169 182 202 210 277 414 425 498 544 602 624 629 646 677 1167 1173 1206 1367 1376 1383 1394 1400 1408 2886 2892 2927 2933 2949 2994 2997 3004 3019", "structure_Å": "Al1 0.00 0.00 2.07; C2 2.08 0.46 2.32; H3 3.02 0.79 1.85; H4 1.78 1.38 2.87; H5 2.35 -0.31 3.05; C6 -0.57 -0.46 3.89; H7 -0.12 -1.42 4.18; H8 -1.66 -0.56 3.95; H9 -0.25 0.30 4.62; C10 -1.20 2.50 2.26; H11 -1.47 3.57 2.23; H12 -1.87 2.03 2.99; H13 -0.17 2.50 2.67; Cu(s) -0.60 -0.41 -0.13; Al(s) 1.91 -0.16 0.18; Al(s) -1.54 1.91 0.35"}}, "run_times": ["a search for a fragment's poses with the learned potential PET-MAD (128 atoms): 1,718 s on 16 vCPUs (Intel Xeon).", "a search for a step's saddles with the learned potential PET-MAD (128 atoms): 1,986 s on 16 vCPUs (AMD EPYC).", "rev-vdW-DF2 search for a saddle and its ends in our DFT code, with the learned potential PET-MAD choosing the steps, 2 runs (128 atoms): 354 to 1,259 s each on 16 vCPUs (AMD EPYC).", "rev-vdW-DF2 relaxation of a slab in our DFT code (115 atoms): 109 s on 16 vCPUs (Intel Xeon).", "rev-vdW-DF2 single point on a slab in our DFT code, with a search for lower electronic states, 3 runs (115 to 128 atoms): 36 to 841 s each on 16 vCPUs (AMD EPYC, Intel Xeon).", "r²SCAN+rVV10 single point on a slab in our DFT code, with a search for lower electronic states, 2 runs (115 to 128 atoms): 228 to 370 s each on 16 vCPUs (AMD EPYC, Intel Xeon).", "optB88-vdW single point on a slab in our DFT code, with a search for lower electronic states, 2 runs (115 to 128 atoms): 93 to 135 s each on 16 vCPUs (AMD EPYC, Intel Xeon).", "RPBE single point on a slab in our DFT code, with a search for lower electronic states, 2 runs (115 to 128 atoms): 64 to 85 s each on 16 vCPUs (AMD EPYC).", "searches for saddles and their ends with a learned potential, and not DFT (128 atoms): 31 s on one shared H100.", "rev-vdW-DF2 force constants of an adsorbate by finite differences in our DFT code, 3 runs (128 atoms): 638 to 994 s each on 16 vCPUs (AMD EPYC)."]}